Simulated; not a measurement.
{"material": "amorphous Si₂₈Ge₁₉Se₄₀S₁₃", "family": "infrared chalcogenide glasses", "design": {"base": "Se", "second": "Ge", "second_percent": 19, "third": "Si", "third_percent": 28, "fourth": "S", "fourth_percent": 13}, "nominal_atomic_percent": {"Ge": 19.0, "S": 13.0, "Se": 40.0, "Si": 28.0}, "method": "A learned potential (a NEP) cooled 6 melts of about 100 atoms (starting temperature 1200 K) at 0.7 K/ps, under 0.3 GPa, and another, PET-MAD, annealed them. r²SCAN+rVV10 then relaxed each glass's atoms and volume at 0 K. The melts were cooled under a load, which was chosen to bring six trial glasses near their measured densities. So fast a quench leaves more disorder than a real glass has, and the composition may really crystallise or unmix. VASP then calculated the cells in r²SCAN+rVV10 at one k-point, without spin. A learned potential proposes how the ions follow a strain or a field, and directions in which it slides are pinned. That can leave one cell's modulus a fifth too high. The moduli are Voigt's averages, an upper bound. Neighbours are counted within 0.4 Å of the sum of their covalent radii but not across four-membered rings, and their means are over the atoms. The mean bond length averages each kind of bond's median. The formation energy is from the elements' crystals and molecules, with no correction. The electrons' responses are plain r²SCAN's. The spectrum is of independent electrons on a finer mesh, with the empty bands raised by HSE06's shift. Tauc's line is fitted where α is 100,000 to 400,000 per cm. The index is at 1550 nm, from that spectrum alone. The index leaves out the defects' absorption, below the Tauc gap or under 0.25 eV in r²SCAN. A nearly gapless cell's index can be a fifth from the others'.", "check_against_measurements": {"summary": "Against measurements on chalcogenide films and glasses, this method's mean error, and its root-mean-square error in a change, were: density 3% low and 4% (32 cases, and 1 with no value); Young's modulus 14% low and 20% (32 cases); index 7% high and 11% (18 cases); dielectric constant κ 4% high and 24% (8 cases, and 2 with no value); Tauc gap 22% low and 29% (27 cases). Over amorphous materials of all sorts, they were 1% high and 2% for 50 bond lengths, and 1% high and 13% for 53 coordination numbers. Between like materials the Tauc gap did no better than predicting no change. There were too few cases to judge dielectric constant κ. No formation energy or thermal conductivity was compared.", "properties": {"density": {"bar": "met", "least_change_taken_as_resolved": "10%"}, "Young's modulus": {"bar": "missed, with an error in a change of 20%, against a bar of 13% and 44% for predicting no change", "least_change_taken_as_resolved": "22%"}, "refractive index": {"bar": "missed, with an error in a change of 11%, against a bar of 3.5% and 22% for predicting no change", "least_change_taken_as_resolved": "13%"}, "mean bond length": {"bar": "missed, with an error in a change of 2.7% among films, against a bar of 2% and 22% for predicting no change", "least_change_taken_as_resolved": "4%"}, "mean coordination number": {"bar": "missed, with an error in a change of 13% (15% among films), against a bar of 10% and 69% for predicting no change", "least_change_taken_as_resolved": "17%"}}, "failed": {"Tauc gap, between like materials": "an error in a change of 29%, against a bar of 9% and 24% for predicting no change"}}, "remarks": ["Tauc's line is fitted to the cells' mean r²SCAN spectrum of independent electrons, raised by that much, where α is 100,000 to 400,000 cm⁻¹."], "density_g_per_cm3": {"mean": 3.492, "standard_error": 0.043, "cells": 6}, "youngs_modulus_gpa": {"mean": 26.876, "standard_error": 1.945, "cells": 6}, "refractive_index": {"mean": 2.604, "standard_error": 0.053, "cells": 4}, "static_dielectric_constant": {"mean": 9.598, "standard_error": 0.919, "cells": 4}, "tauc_gap_ev": {"mean": 1.598, "standard_error": 0.075, "cells": 4}, "mean_coordination": {"mean": 2.93, "standard_error": 0.009, "cells": 6}, "mean_bond_length_angstrom": {"mean": 2.336, "standard_error": 0.004, "cells": 6}, "formation_energy_ev_per_atom": {"mean": -0.28, "standard_error": 0.003, "cells": 6}, "neighbours": {"Ge": {"Ge": {"number": 1.316, "median_distance_angstrom": 2.526}, "S": {"number": 0.228, "median_distance_angstrom": 2.345}, "Se": {"number": 1.368, "median_distance_angstrom": 2.452}, "Si": {"number": 0.754, "median_distance_angstrom": 2.422}}, "S": {"Ge": {"number": 0.333, "median_distance_angstrom": 2.345}, "Si": {"number": 1.744, "median_distance_angstrom": 2.145}}, "Se": {"Ge": {"number": 0.65, "median_distance_angstrom": 2.452}, "Si": {"number": 1.458, "median_distance_angstrom": 2.292}}, "Si": {"Ge": {"number": 0.512, "median_distance_angstrom": 2.422}, "S": {"number": 0.81, "median_distance_angstrom": 2.145}, "Se": {"number": 2.083, "median_distance_angstrom": 2.292}, "Si": {"number": 0.595, "median_distance_angstrom": 2.358}}}, "spectrum": {"note": "Near and below the gap it includes the defect states that so fast a quench leaves.", "photon_energy_ev": [0.6, 1.1, 1.6, 2.1, 2.6, 3.1, 3.6, 4.1, 4.6], "epsilon_2": [0.0, 0.0, 0.259, 1.559, 2.6, 3.965, 5.283, 6.618, 7.665]}, "notes_on_the_results": {"remarks": ["HSE06's highest filled and lowest empty levels at Γ, which may be a defect's, lie 1.30, 1.37, 1.73, 1.62 eV apart in the cells. It puts the six levels on each side of the gap 0.47 eV further apart, on average, than r²SCAN does.", "The cells' own indices are 2.735, 2.617, 2.478, 2.581, and those cells' mean density is 3.524 g/cm³."]}, "run_times": ["melt and quench on a learned NEP in LAMMPS, and an anneal on PET-MAD-S 1.6, 6 runs (100 atoms): 851 to 1,041 s each on 4 vCPUs (AMD EPYC).", "r²SCAN+rVV10 relaxation in VASP, 6 runs (100 atoms): 464 to 1,828 s each on 16 vCPUs (AMD EPYC, Intel Xeon).", "r²SCAN response to a field in VASP, 4 runs (100 atoms): 986 to 1,405 s each on 16 vCPUs (Intel Xeon).", "r²SCAN+rVV10 force constants in VASP, 4 runs (100 atoms): 394 to 1,050 s each on 16 vCPUs (AMD EPYC, Intel Xeon).", "r²SCAN+rVV10 elastic constants in VASP, 6 runs (100 atoms): 596 to 1,235 s each on 16 vCPUs (AMD EPYC, Intel Xeon).", "HSE06 levels in VASP, 4 runs (100 atoms): 126 to 369 s each on 16 vCPUs (AMD EPYC, Intel Xeon).", "r²SCAN optical spectrum in VASP, 4 runs (100 atoms): 338 to 401 s each on 16 vCPUs (Intel Xeon)."]}